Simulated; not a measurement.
{"formula": "MnO", "space_group": "Fm-3m", "property": "the elastic constants, and the bulk, shear and Young's moduli, in a hybrid", "method": {"name": "small strains in a hybrid, starting from the crystal as relaxed in HSEsol", "program": "dft", "run_in": "HSEsol", "as_run": ["The DFT code strained the relaxed crystal in HSEsol. Its stresses aren't corrected for its coarse k-mesh, since r²SCAN may not hold this insulator's state."], "in_general": "The crystal is strained slightly along each independent direction, in the hybrid that relaxed it and its own magnetic order. Each cell's atoms are relaxed on a coarse k-mesh, and r²SCAN's change of stress on a fine one corrects for that, except in a magnetic or correlated insulator, or where a strain nearly closes r²SCAN's gap. The moduli are Hill's means at 0 K. The DFT code relaxes the crystal and each strained cell's atoms, and gives the stresses. Our own scripts combine them and fit the constants."}, "caution": "Some of these results are doubtful; see the notes after them.", "values": {"bulk_modulus_in_GPa": 173, "shear_modulus_in_GPa": 71, "Young's_modulus_in_GPa": 188}, "structure": {"cell": {"a": 4.385}, "sites": [["Mn", "4a", 0, 0, 0], ["O", "4b", 0.5, 0.5, 0.5]], "relaxed_in": "HSEsol", "starting_structure": "a measured one from the Crystallography Open Database"}, "notes_on_the_results": {"notes": ["The DFT code strained the relaxed crystal in HSEsol. Its stresses aren't corrected for its coarse k-mesh, since r²SCAN may not hold this insulator's state.", "Elastic constants in GPa (atoms relaxed under strains of about 1%, averaged over magnetic domains): C₁₁ = 252, C₁₂ = 134, C₄₄ = 80.8.", "A polycrystal, by Hill's mean: bulk modulus 173 GPa, shear modulus 71.2 GPa, Young's modulus 188 GPa, Poisson's ratio 0.32."]}, "run_times": {"this_calculation": ["HSEsol relaxation in a fixed cell for the elastic constants, 5 runs (4 atoms, 108 k-points, spin-polarised, 1 step): 7 to 20 s each on 16 vCPUs (AMD EPYC), summing to 73 s."]}}